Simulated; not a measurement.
{"material": "amorphous Al₈₅Hf₁₅ oxide", "family": "amorphous high-κ oxides", "design": {"base": "Al", "second": "Hf", "second_percent": 15, "third": null, "third_percent": 0, "fourth": null, "fourth_percent": 0, "nitrogen": 0}, "nominal_atomic_percent": {"Al": 33.01, "Hf": 5.83, "O": 61.17}, "method": "One cell of this glass, which learned potentials quenched from the melt and DFT then relaxed. One cell's values scatter about the glass's. Springs kept the hot anions from pairing. So fast a quench leaves more disorder than a real glass has, and the composition may really crystallise or unmix. VASP then calculated the cells in r²SCAN+rVV10 at one k-point, without spin. A cell counts as relaxed if no force is over 0.15 eV/Å. A learned potential proposes how the ions follow a strain or a field, and directions in which it slides are pinned. That can leave one cell's modulus a fifth too high. The moduli are Voigt's averages, an upper bound. Neighbours are counted within 1.32 times the cation's usual distance to its three nearest anions, and their means are over the cations. The mean bond length averages each kind of bond's median. The formation energy is from the elements' crystals and molecules, whose runs had their own cutoff and k-meshes, with no correction. The electrons' responses are plain r²SCAN's. The spectrum is of independent electrons on a finer mesh, with the empty bands raised by HSE06's shift. Tauc's line is fitted where α is 30,000 to 200,000 per cm, and no gap is given where it ends well below the cells' lowest transitions. The index is at 633 nm, from ε∞ in a finite field, with that spectrum's dispersion.", "check_against_measurements": {"summary": "Against measurements on dense films and bulk glasses of oxides and oxynitrides, this method's mean error, and its root-mean-square error in a change, were: density 1% low and 5% (45 cases); Young's modulus 18% low and 21% (29 cases); index 1% high and 3% (34 cases); dielectric constant κ 3% low and 37% (76 cases); Tauc gap 13% low and 23% (31 cases, and 1 with no value). Over amorphous materials of all sorts, they were 1% high and 2% for 50 bond lengths, and 1% high and 13% for 53 coordination numbers. No formation energy or thermal conductivity was compared.", "properties": {"density": {"bar": "met", "least_change_taken_as_resolved": "12%"}, "Young's modulus": {"bar": "missed, with an error in a change of 21% (23% among films), against a bar of 11% and 64% for predicting no change", "least_change_taken_as_resolved": "26%"}, "refractive index": {"bar": "missed, with an error in a change of 4.1% among films, against a bar of 3.5% and 19% for predicting no change", "least_change_taken_as_resolved": "7%"}, "dielectric constant κ": {"bar": "missed, with an error in a change of 37% (45% among films), against a bar of 15% and 90% for predicting no change", "least_change_taken_as_resolved": "57%"}, "Tauc gap": {"bar": "missed, with an error in a change of 23%, against a bar of 9% and 39% for predicting no change", "least_change_taken_as_resolved": "26%"}, "mean bond length": {"bar": "missed, with an error in a change of 2.7% among films, against a bar of 2% and 22% for predicting no change", "least_change_taken_as_resolved": "4%"}, "mean coordination number": {"bar": "missed, with an error in a change of 13% (15% among films), against a bar of 10% and 69% for predicting no change", "least_change_taken_as_resolved": "17%"}}}, "atoms_in_the_cell": {"Al": 34, "Hf": 6, "O": 63}, "density_g_per_cm3": 4.401, "youngs_modulus_gpa": 141.905, "mean_coordination": 4.85, "mean_bond_length_angstrom": 1.861, "formation_energy_ev_per_atom": -3.305, "bulk_modulus_gpa": 130.568, "shear_modulus_gpa": 53.798, "failures": [], "structure_from_the_learned_potential": {"cubic_cell_side_angstrom": 10.432, "positions_angstrom": {"Al": [[8.796, 5.459, 8.054], [5.671, 7.308, 9.994], [3.444, 5.512, 8.48], [7.837, 0.273, 10.251], [7.725, 8.096, 8.467], [3.576, 1.437, 2.336], [4.939, 0.512, 9.412], [1.093, 6.749, 8.751], [6.05, 4.682, 8.327], [7.523, 3.369, 10.418], [6.135, 1.047, 4.922], [6.371, 0.074, 2.001], [0.355, 1.46, 6.416], [7.457, 1.637, 7.588], [1.264, 8.917, 6.501], [3.013, 8.515, 9.92], [1.312, 2.681, 3.701], [10.13, 1.912, 9.005], [10.165, 9.212, 8.932], [6.213, 3.104, 2.989], [4.268, 3.398, 0.208], [6.874, 7.032, 6.078], [0.69, 8.439, 1.641], [4.651, 8.603, 2.306], [2.815, 2.438, 8.377], [0.3, 6.884, 3.75], [7.894, 7.97, 3.106], [9.136, 4.065, 3.019], [3.188, 1.027, 5.518], [6.823, 5.584, 3.348], [5.031, 3.279, 6.369], [8.701, 9.828, 5.871], [1.173, 0.462, 0.799], [3.611, 7.221, 5.234]], "Hf": [[1.184, 4.225, 0.74], [4.865, 9.214, 7.097], [9.223, 0.599, 3.186], [9.07, 6.435, 0.486], [0.923, 4.966, 5.856], [3.271, 5.585, 2.843]], "O": [[0.736, 7.576, 5.311], [4.824, 2.573, 1.831], [9.852, 0.721, 5.064], [7.424, 0.712, 6.015], [3.8, 9.688, 8.83], [6.829, 1.224, 3.308], [6.399, 8.785, 2.507], [2.902, 3.971, 9.244], [9.646, 7.708, 2.59], [5.078, 5.862, 9.277], [7.323, 6.854, 4.436], [8.065, 1.881, 9.532], [8.391, 9.612, 9.05], [4.476, 8.06, 0.624], [7.598, 6.394, 2.025], [10.146, 5.277, 4.21], [5.19, 7.431, 6.021], [0.454, 5.656, 9.977], [7.408, 7.35, 10.135], [6.095, 0.22, 0.236], [2.819, 5.666, 4.881], [7.573, 3.259, 1.697], [4.566, 4.739, 7.196], [1.295, 8.496, 8.37], [3.829, 1.798, 9.718], [10.204, 8.158, 0.142], [1.915, 5.795, 7.455], [1.761, 0.232, 6.099], [2.776, 1.643, 3.913], [1.808, 4.131, 2.873], [2.129, 1.79, 1.395], [9.89, 4.668, 7.056], [3.046, 8.468, 6.344], [2.073, 9.323, 0.728], [4.726, 0.082, 5.421], [2.753, 6.855, 9.495], [3.662, 2.209, 6.805], [3.322, 4.712, 1.039], [7.587, 4.111, 3.92], [9.361, 7.096, 8.453], [0.128, 0.338, 9.804], [1.588, 7.022, 2.458], [5.91, 8.27, 8.516], [6.556, 3.171, 7.318], [8.229, 4.789, 9.6], [0.118, 2.856, 10.383], [0.353, 10.186, 2.248], [10.046, 9.583, 7.053], [5.938, 0.562, 7.991], [9.865, 4.907, 1.646], [4.483, 10.367, 2.357], [1.201, 1.995, 7.998], [8.406, 9.37, 4.139], [9.275, 1.805, 7.443], [5.861, 3.586, 9.847], [4.001, 7.519, 3.493], [5.233, 4.919, 3.101], [5.414, 2.672, 4.767], [7.646, 8.489, 6.662], [7.19, 5.852, 7.372], [8.18, 0.081, 1.497], [1.055, 2.963, 5.453], [10.06, 2.506, 3.084]]}}, "structure_relaxed_by_dft": {"cubic_cell_side_angstrom": 10.417, "positions_angstrom": {"Al": [[8.801, 5.435, 8.054], [5.661, 7.298, 9.989], [3.424, 5.51, 8.48], [7.832, 0.262, 10.229], [7.712, 8.06, 8.454], [3.564, 1.442, 2.324], [4.935, 0.508, 9.389], [1.067, 6.743, 8.758], [6.034, 4.68, 8.318], [7.521, 3.355, 10.405], [6.125, 1.042, 4.905], [6.36, 0.072, 1.992], [0.358, 1.471, 6.405], [7.44, 1.637, 7.564], [1.275, 8.908, 6.501], [2.966, 8.517, 9.864], [1.309, 2.691, 3.712], [10.095, 1.907, 8.988], [10.15, 9.192, 8.915], [6.204, 3.104, 2.985], [4.265, 3.388, 0.208], [6.872, 7.018, 6.074], [0.698, 8.449, 1.634], [4.634, 8.596, 2.298], [2.806, 2.43, 8.36], [0.301, 6.88, 3.736], [7.884, 7.962, 3.1], [9.115, 4.059, 3.019], [3.18, 1.022, 5.503], [6.811, 5.578, 3.351], [5.016, 3.282, 6.351], [8.699, 9.817, 5.864], [1.154, 0.496, 0.784], [3.61, 7.206, 5.236]], "Hf": [[1.189, 4.189, 0.749], [4.88, 9.2, 7.079], [9.195, 0.612, 3.185], [9.071, 6.414, 0.498], [0.923, 4.977, 5.846], [3.262, 5.59, 2.833]], "O": [[0.748, 7.56, 5.304], [4.824, 2.57, 1.828], [9.841, 0.722, 5.062], [7.412, 0.706, 5.994], [3.795, 9.679, 8.791], [6.831, 1.223, 3.296], [6.387, 8.77, 2.502], [2.884, 3.961, 9.231], [9.634, 7.706, 2.576], [5.059, 5.855, 9.27], [7.325, 6.845, 4.434], [8.047, 1.871, 9.513], [8.376, 9.572, 9.041], [4.458, 8.06, 0.617], [7.598, 6.379, 2.028], [10.121, 5.279, 4.208], [5.189, 7.407, 6.016], [0.444, 5.61, 9.955], [7.406, 7.306, 10.114], [6.088, 0.227, 0.232], [2.821, 5.648, 4.874], [7.573, 3.256, 1.702], [4.549, 4.737, 7.188], [1.321, 8.499, 8.384], [3.832, 1.797, 9.695], [10.213, 8.127, 0.129], [1.901, 5.806, 7.448], [1.756, 0.233, 6.092], [2.758, 1.635, 3.897], [1.803, 4.135, 2.882], [2.132, 1.821, 1.368], [9.877, 4.641, 7.045], [3.052, 8.454, 6.347], [2.067, 9.344, 0.712], [4.716, 0.079, 5.4], [2.728, 6.835, 9.509], [3.653, 2.203, 6.788], [3.319, 4.69, 1.042], [7.568, 4.103, 3.924], [9.378, 7.079, 8.43], [0.101, 0.331, 9.785], [1.588, 7.021, 2.446], [5.902, 8.257, 8.514], [6.543, 3.177, 7.299], [8.236, 4.764, 9.593], [0.086, 2.825, 10.389], [0.348, 10.19, 2.237], [10.034, 9.538, 7.046], [5.94, 0.564, 7.974], [9.865, 4.896, 1.658], [4.477, 10.36, 2.355], [1.191, 1.985, 7.996], [8.4, 9.356, 4.134], [9.254, 1.795, 7.423], [5.859, 3.586, 9.835], [3.99, 7.518, 3.496], [5.225, 4.918, 3.09], [5.401, 2.668, 4.749], [7.625, 8.485, 6.658], [7.19, 5.861, 7.39], [8.171, 0.062, 1.492], [1.064, 2.967, 5.459], [10.048, 2.509, 3.093]]}}, "run_times": ["melt and quench on the learned potential PET-MAD-S 1.6 (with VASP's single points, to correct its pressure), 3 runs (103 atoms): 3,259 to 3,367 s each on 4 vCPUs (Intel Xeon).", "r²SCAN+rVV10 relaxation in VASP, 6 runs (103 atoms): 239 to 573 s each on 16 vCPUs (AMD EPYC, Intel Xeon).", "r²SCAN response to a field in VASP, 4 runs (103 atoms): 548 to 1,065 s each on 16 vCPUs (AMD EPYC, Intel Xeon).", "r²SCAN+rVV10 force constants in VASP, 4 runs (103 atoms): 384 to 607 s each on 16 vCPUs (AMD EPYC, Intel Xeon).", "r²SCAN+rVV10 elastic constants in VASP, 6 runs (103 atoms): 692 to 1,715 s each on 16 vCPUs (AMD EPYC, Intel Xeon).", "HSE06 levels in VASP, 4 runs (103 atoms): 109 to 140 s each on 16 vCPUs (AMD EPYC, Intel Xeon).", "r²SCAN optical spectrum in VASP, 4 runs (103 atoms): 307 to 468 s each on 16 vCPUs (AMD EPYC, Intel Xeon).", "melt and quench on the learned potential PET-MAD-S 1.6, 3 runs (103 atoms): 2,969 to 3,914 s each on 4 vCPUs (Intel Xeon)."]}